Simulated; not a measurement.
{"formula": "MgIn3Sn2", "space_group": "Cmmm", "property": "orbital make-up of the electronic states", "method": {"name": "r²SCAN, with Löwdin's projections of the states", "program": "our DFT code", "known_error": "In our tests on 61 crystals, our DFT code and VASP agreed within 0.05 eV on a centre and 1 point on a share nine times in ten, but another choice of orbitals often changes a share by 10 to 60% of itself, and typically moves a centre by 0.1 eV, or by 0.3 for an early metal's d and 0.7 for a metal's p."}, "notes": ["Our DFT code projects the states on free atoms' orbitals, made orthogonal by Löwdin's method, and our own script averages over energy, so counts and shares are approximate.", "A shell's centre is the mean energy of the middle 80% of its filled states, over all its element's atoms, and its marks are the means around their 10% and 90% points. Its count includes its share of the bonds, so a formally empty shell has one too.", "Energies are from the Fermi level, and states are counted down to −17 eV. A shell may have gaps between its marks, so its centre is a mean and needn't be a level. Weight in a distant band can pull a mark far out, and the centre too.", "Densities of states are of both spins, and are converged to about 5%, except beside narrow peaks and in dips. Those at the Fermi level are averaged over about 0.1 eV, so beside a steep edge they take in its tail.", "The rest of the states lies in shells that aren't named, such as most elements' outer s, or in no orbital, as between the atoms. Most metals' empty p shells aren't projected on, so their neighbours' counts and shares take in part of that weight.", "These states are calculated without spin–orbit coupling, which would split In 5p and Sn 5p.", "The remaining notes are on the crystal's structure and ground state.", "r²SCAN puts grey tin, the reference for Sn, about 0.1 eV per atom too far below white tin, the metal (against the real difference in Mehl et al., arXiv:2010.07168). So a metal's formation energy can be about 0.1 eV too high for each Sn atom, as our fit to measured intermetallics also finds, with a wide scatter. That changes its energy above the hull only where elemental Sn is a competing phase."], "caution": "The crystal's structure or ground state is in some doubt; see the notes after the results.", "values": {"filled_shells": {"In 5s": {"electrons_per_atom": 1.4, "centre_eV": -4.74, "lower_mark_eV": -8.7, "upper_mark_eV": -1.0}, "In 5p": {"electrons_per_atom": 2.0, "centre_eV": -3.7, "lower_mark_eV": -8.6, "upper_mark_eV": -0.6}, "Sn 5s": {"electrons_per_atom": 1.6, "centre_eV": -6.59, "lower_mark_eV": -9.6, "upper_mark_eV": -1.8}, "Sn 5p": {"electrons_per_atom": 2.5, "centre_eV": -3.09, "lower_mark_eV": -7.1, "upper_mark_eV": -0.6}}, "states_at_the_fermi_level_per_eV_per_atom": 0.43, "mean_states_per_eV_per_atom_in_ranges_from_the_fermi_level": {"−1.5 to 0 eV": 0.44, "−0.3 to 0 eV": 0.44, "0 to 0.3 eV": 0.43, "0 to 1.5 eV": 0.47}, "shares_at_the_fermi_level_percent": {"Sn 5p": 36, "In 5p": 35, "In 5s": 15, "Sn 5s": 6, "the rest": 8}, "states_at_the_fermi_level_per_eV_per_atom_of_its_element": {"In 5s": 0.13, "In 5p": 0.3, "Sn 5s": 0.078, "Sn 5p": 0.46}}, "structure": {"cell": {"a": 4.543, "b": 14.855, "c": 4.537}, "sites": [["Mg", "2a", 0, 0, 0], ["In", "2c", 0.5, 0, 0.5], ["In", "4i", 0, 0.3388, 0], ["Sn", "4j", 0, 0.1588, 0.5]], "relaxed_in": "r²SCAN", "starting_structure": "a calculated one from the Alexandria database"}, "ground_state": {"method": "r²SCAN", "program": "our DFT code", "energy_above_hull_meV_per_atom": 97, "magnetic_order": "none"}, "notes_on_the_results": {"notes": ["Within 1.5 eV of the Fermi level the density of states, per eV and atom and averaged over about 0.1 eV, is highest (0.54) at +1.45 eV. Within 1.5 eV of the Fermi level it is lowest (0.41) at −0.65 eV.", "The remaining notes are on the crystal's structure and ground state.", "The crystal's relaxation moved far from the starting structure."]}, "run_times": {"this_property": ["Our DFT code, r²SCAN single point with density of states (6 atoms, 8×8×8 k-mesh, 15×15×15 k-mesh for the density of states): 21 s on 16 vCPUs (AMD EPYC)."]}}